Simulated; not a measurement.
{"series": "Core levels after adsorption of compounds of W on amorphous HfO₂ with 6.7 OH per nm²", "what_changes": "the ligands", "about": "These values are gathered from the members' own records, and the series may have further members that aren't given here. A pair of members is compared in the methods that have both. The methods disagree on it if two put it in opposite orders, each by more than any stated margin, and it's otherwise too close to tell if one is within that margin. Signs are counted likewise. A percentage is null where the mean size is within the margin. Agreement between methods doesn't show that they're right.", "quantities": [{"quantity": "W 4f7/2 binding energy from the clean face's vacuum level, in eV", "methods_and_checks": ["Plane-wave PAW DFT in VASP 6.6.1, as the difference of total energies with and without a core hole, corrected on a surface for the hole's periodic images. Each functional takes the same structure, which r²SCAN+rVV10 in our DFT code relaxed, mostly from a learned potential's proposal. Each element's binding energies are tied to one measured line, so the functionals' agreement on their size shows little, and it's their changes between members that test them. The runs have a frozen core, and on our test molecules r²SCAN's 2p shifts of Al, Si, P and S were on average 6 to 7% larger than all-electron PySCF's, by up to 0.6 eV, and some metals' were off by as large a share or more. A small shift whose initial- and final-state parts nearly cancel can be off by a larger one. A member with unlike atoms of an element gives the sort that its note names. Unless the quantity names an element, that atom can be of another element from one member to the next, as the one that binds comes first. Outside metals each face has its own zero, its vacuum level, so a change of binding energy between faces includes that of their potentials, and spectra wouldn't show it as it stands. Members can differ in their site and coverage, and their own records have the known errors."], "members": [{"member": "WF6", "note": "4f7/2 of W in WF6, bonded to 6 F, and to O of the surface; its own record has a doubt; its sort is unchecked against measurements. Its energy was slow to settle, probably as electrons drifted into a level that the hole pulls down, so every functional's value may include some or all of that transfer.", "r²SCAN": 41.91, "HSE06": 42.47, "PBEsol": 41.3}, {"member": "WCl6", "note": "4f7/2 of W in WCl6, bonded to 6 Cl, and to O of the surface; its own record has a doubt; its sort is unchecked against measurements. Its energy was slow to settle, probably as electrons drifted into a level that the hole pulls down, so every functional's value may include some or all of that transfer.", "r²SCAN": 40.03, "HSE06": 40.34, "PBEsol": 39.53}], "agreement": {"margin": 0.1, "all methods": {"on_each_member's_sign": {"agree": 2, "disagree": 0}, "on_each_pair's_order": {"agree": 1, "disagree": 0}}, "HSE06 against r²SCAN": {"on_each_member's_sign": {"agree": 2, "disagree": 0}, "on_each_pair's_order": {"agree": 1, "disagree": 0}, "mean_difference": 0.435, "mean_absolute_difference_as_percent_of_the_mean_size": 1.1, "mean_absolute_difference_in_changes_between_members_as_percent_of_their_mean_size": 13.3}, "PBEsol against r²SCAN": {"on_each_member's_sign": {"agree": 2, "disagree": 0}, "on_each_pair's_order": {"agree": 1, "disagree": 0}, "mean_difference": -0.555, "mean_absolute_difference_as_percent_of_the_mean_size": 1.4, "mean_absolute_difference_in_changes_between_members_as_percent_of_their_mean_size": 5.9}}}, {"quantity": "shift of the named atom's line from the free molecule's, in eV", "methods_and_checks": ["Plane-wave PAW DFT in VASP 6.6.1, as the difference of total energies with and without a core hole, corrected on a surface for the hole's periodic images. Each functional takes the same structure, which r²SCAN+rVV10 in our DFT code relaxed, mostly from a learned potential's proposal. Each element's binding energies are tied to one measured line, so the functionals' agreement on their size shows little, and it's their changes between members that test them. The runs have a frozen core, and on our test molecules r²SCAN's 2p shifts of Al, Si, P and S were on average 6 to 7% larger than all-electron PySCF's, by up to 0.6 eV, and some metals' were off by as large a share or more. A small shift whose initial- and final-state parts nearly cancel can be off by a larger one. A member with unlike atoms of an element gives the sort that its note names. Unless the quantity names an element, that atom can be of another element from one member to the next, as the one that binds comes first. Outside metals each face has its own zero, its vacuum level, so a change of binding energy between faces includes that of their potentials, and spectra wouldn't show it as it stands. Members can differ in their site and coverage, and their own records have the known errors."], "members": [{"member": "WF6", "note": "4f7/2 of W in WF6, bonded to 6 F, and to O of the surface; counted from free WF6's W bonded to 6 F; its own record has a doubt; its sort is unchecked against measurements. Its energy was slow to settle, probably as electrons drifted into a level that the hole pulls down, so every functional's value may include some or all of that transfer.", "r²SCAN": -3.96, "HSE06": -3.98, "PBEsol": -3.88}, {"member": "WCl6", "note": "4f7/2 of W in WCl6, bonded to 6 Cl, and to O of the surface; counted from free WCl6's W bonded to 6 Cl; its own record has a doubt; its sort is unchecked against measurements. Its energy was slow to settle, probably as electrons drifted into a level that the hole pulls down, so every functional's value may include some or all of that transfer.", "r²SCAN": -3.13, "HSE06": -3.21, "PBEsol": -3.1}], "agreement": {"margin": 0.1, "all methods": {"on_each_member's_sign": {"agree": 2, "disagree": 0}, "on_each_pair's_order": {"agree": 1, "disagree": 0}}, "HSE06 against r²SCAN": {"on_each_member's_sign": {"agree": 2, "disagree": 0}, "on_each_pair's_order": {"agree": 1, "disagree": 0}, "mean_difference": -0.05, "mean_absolute_difference_as_percent_of_the_mean_size": 1.4, "mean_absolute_difference_in_changes_between_members_as_percent_of_their_mean_size": 7.2}, "PBEsol against r²SCAN": {"on_each_member's_sign": {"agree": 2, "disagree": 0}, "on_each_pair's_order": {"agree": 1, "disagree": 0}, "mean_difference": 0.055, "mean_absolute_difference_as_percent_of_the_mean_size": 1.6, "mean_absolute_difference_in_changes_between_members_as_percent_of_their_mean_size": 6.0}}}, {"quantity": "shift from the substrate's own line, of a surface atom that the species has changed, in eV", "methods_and_checks": ["Plane-wave PAW DFT in VASP 6.6.1, as the difference of total energies with and without a core hole, corrected on a surface for the hole's periodic images. Each functional takes the same structure, which r²SCAN+rVV10 in our DFT code relaxed, mostly from a learned potential's proposal. Each element's binding energies are tied to one measured line, so the functionals' agreement on their size shows little, and it's their changes between members that test them. The runs have a frozen core, and on our test molecules r²SCAN's 2p shifts of Al, Si, P and S were on average 6 to 7% larger than all-electron PySCF's, by up to 0.6 eV, and some metals' were off by as large a share or more. A small shift whose initial- and final-state parts nearly cancel can be off by a larger one. A member with unlike atoms of an element gives the sort that its note names. Unless the quantity names an element, that atom can be of another element from one member to the next, as the one that binds comes first. Outside metals each face has its own zero, its vacuum level, so a change of binding energy between faces includes that of their potentials, and spectra wouldn't show it as it stands. Members can differ in their site and coverage, and their own records have the known errors."], "members": [{"member": "WF6", "note": "4f7/2 of surface Hf bonded to 5 O, and to 2 F of the species; its sort is unchecked against measurements", "r²SCAN": 0.74, "HSE06": 0.8, "PBEsol": 0.68}, {"member": "WCl6", "note": "4f7/2 of surface Hf bonded to 7 O, and to Cl of the species; its own record has a doubt; its sort is unchecked against measurements", "r²SCAN": 0.43, "HSE06": 0.46, "PBEsol": 0.37}], "agreement": {"margin": 0.1, "all methods": {"on_each_member's_sign": {"agree": 2, "disagree": 0}, "on_each_pair's_order": {"agree": 1, "disagree": 0}}, "HSE06 against r²SCAN": {"on_each_member's_sign": {"agree": 2, "disagree": 0}, "on_each_pair's_order": {"agree": 1, "disagree": 0}, "mean_difference": 0.045, "mean_absolute_difference_as_percent_of_the_mean_size": 7.7, "mean_absolute_difference_in_changes_between_members_as_percent_of_their_mean_size": 9.7}, "PBEsol against r²SCAN": {"on_each_member's_sign": {"agree": 2, "disagree": 0}, "on_each_pair's_order": {"agree": 1, "disagree": 0}, "mean_difference": -0.06, "mean_absolute_difference_as_percent_of_the_mean_size": 10.3, "mean_absolute_difference_in_changes_between_members_as_percent_of_their_mean_size": 0.0}}}]}